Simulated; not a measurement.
{"formula": "Cu2CrO4", "space_group": "I4_1/amd", "property": "magnetocrystalline anisotropy and orbital moments", "method": {"name": "r²SCAN with spin–orbit coupling, by second variation with a local stand-in for r²SCAN's exchange–correlation kernel in the spins' response", "program": "dft", "known_error": "On insulators with first-row d³ or high-spin d⁵ ions in our tests, it missed the measured anisotropy by up to 0.35 meV per magnetic atom."}, "notes": ["The finest k-mesh has 1,960 points, with 90 empty bands and a smearing of 0.1 eV.", "In the calculated order, spins are parallel out to 3.09 Å, and opposed in all of the Cr–Cu pairs at 3.34 Å and in none of the Cr–Cr pairs at 3.67 Å. The real crystal's pattern can be another.", "The remaining notes are on the crystal's structure and ground state.", "In our tests on ten oxides and oxychlorides of divalent Cu, the gap in r²SCAN with a U missed measured ones by 0.4 eV on average, and was from 1.0 too narrow to 0.4 too wide.", "r²SCAN+U can choose the wrong magnetic order, or give one to a crystal that really has none.", "With a U, an order of the d orbitals can distort a crystal far more than it really does."], "caution": "Some of these results are doubtful; see the notes after them.", "structure": {"origin_choice": 2, "cell": {"a": 5.591, "c": 9.481}, "sites": [["Cu", "8c", 0, 0, 0], ["Cr", "4b", 0, 0.25, 0.375], ["O", "16h", 0, 0.0057, 0.7359]], "relaxed_in": "r²SCAN+U (U = 3 eV on Cu and 1 eV on Cr)", "starting_structure": "a calculated one from the Open Quantum Materials Database"}, "values": {"anisotropy_constant_MJ_per_m3": null}, "ground_state": {"method": "r²SCAN+U", "program": "dft", "energy_above_hull_meV_per_atom": 97, "magnetic_order": "ferrimagnetic"}, "notes_on_the_results": {"notes": ["None of the figures below is given as a value, since r²SCAN loses the gap that the crystal has in its ground state.", "Spin–orbit coupling is added to the collinear state by second variation. In r²SCAN the spin moments within atomic spheres are Cu 0.54, Cr −1.26, O 0.13 μB. This calculation leaves out the U, so its moments and gap differ from the ground state's. The magnetic atoms are taken to be those of Cu and Cr.", "The spins come out lying in the plane at right angles to c. Along c they cost 0.201 meV per magnetic atom more, so K = −1.30 MJ/m³, to within about 0.04 from the k-points and their smearing.", "Orbital moments within atomic spheres, in second variation, with the spins along c and then along a, and positive where parallel to the atom's spin: Cu 0.068 and 0.025; Cr −0.018 and −0.026; O −0.003 and −0.001 μB.", "The remaining notes are on the crystal's structure and ground state.", "The crystal's relaxation moved far from the starting structure.", "The crystal's relaxation began in space group Fd-3m with 14 atoms in the primitive cell, and didn't keep that symmetry."]}, "run_times": {"this_property": ["r²SCAN single point with force-theorem magnetic anisotropy, 2 runs (14 atoms, 245 k-points, spin-polarised): 29 s and 76 s (1,960-point k-mesh for the non-self-consistent bands) on 16 vCPUs (AMD EPYC).", "pymatgen, Ewald sums of magnetic dipoles: 1 s on 4 vCPUs (AMD EPYC).", "Together these used 28 vCPU-minutes."]}}